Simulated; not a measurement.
{"formula": "NaCaAlF6", "space_group": "P321", "property": "surface energy and band edges", "of": {"face": "(1 1 -2 0)", "terminations": ["Na2F2 (out of Na2F4), with 2 F at 0.12 Å beneath it as cut", "2 F (out of Na2F4), with Na at 0.56 Å beneath it as cut"]}, "method": {"name": "r²SCAN on a slab", "program": "dft"}, "notes": ["The cut shares one plane's atoms unevenly between the two sides, and a face that ends in a whole plane can have very different values.", "The cut breaks 7.7 Na–F (2.27 to 2.31 Å), 5.1 Ca–F (2.25 to 2.31 Å) and 2.6 Al–F (1.81 Å) bonds per nm², for the two new faces together.", "The slab's two sides differ, so its energy and stress are their means, and any pair of numbers is in the order of the terminations.", "The slab is bare and stoichiometric. A learned potential (PET-OMat) chose its cut and starting positions, from which r²SCAN relaxed it, with its middle held.", "The remaining notes are on the crystal's structure and ground state.", "The gap of a halide in r²SCAN is typically 25 to 35% too narrow, by our tests."], "caution": "Some of these results are doubtful; see the notes after them.", "values": {"mean_surface_energy_J_per_m2": null, "ionisation_energy_eV": null, "electron_affinity_eV": null}, "structure": {"cell": {"a": 8.913, "c": 5.055}, "sites": [["Na", "3e", 0.2877, 0, 0], ["Ca", "3f", 0.6284, 0, 0.5], ["Al", "1b", 0, 0, 0.5], ["Al", "2d", "1/3", "2/3", -0.0004], ["F", "6g", 0.0852, 0.8913, 0.2992], ["F", "6g", 0.1428, 0.5542, 0.2076], ["F", "6g", 0.2248, 0.7492, 0.7919]], "relaxed_in": "r²SCAN", "starting_structure": "a measured one from the Crystallography Open Database", "slab": {"atoms": 135, "thickness_A": 22.3, "surface_cell": {"a": 5.05, "b": 15.44, "gamma": 90.0}}}, "ground_state": {"method": "r²SCAN", "program": "dft", "energy_above_hull_meV_per_atom": 0, "magnetic_order": "none"}, "notes_on_the_results": {"notes": ["More than 3.5 Å below the face, neighbouring atoms move 0.6 Å against each other as the slab relaxes, so it may no longer be a piece of this crystal. So its figures are unreliable, and none is given as a value."], "on_the_method": {"known_error": "None applies, since it gives no value."}}, "run_times": {"this_property": ["The learned potential PET-OMat, first guess at the structure, which DFT may not use (27 atoms): 7 s on 4 vCPUs (AMD EPYC).", "The learned potential PET-OMat, screening and relaxations of candidate slabs, 5 runs: from 2.5 min (at most 128 atoms, 1 face) to 8.6 min (at most 200 atoms, 5 faces) on 16 vCPUs (AMD EPYC), summing to 27 min.", "r²SCAN single point, 19 runs: from 11 s (54 atoms, 6 k-points, cell with vacuum) to 16 min (162 atoms, 36 k-points, cell with vacuum) on 16 vCPUs (AMD EPYC), summing to 60 min.", "r²SCAN single point, 5 runs: from 14 s (27 atoms, 32 k-points) to 74 s (81 atoms, 8 k-points, cell with vacuum) on 4 vCPUs, summing to 2.7 min.", "r²SCAN relaxation in a fixed cell, 5 runs (8 k-points, cell with vacuum): from 30 s (54 atoms, 5 steps) to 2.8 min (135 atoms, 11 steps) on 16 vCPUs (AMD EPYC), summing to 5.1 min.", "r²SCAN relaxation in a fixed cell (81 atoms, 8 k-points, cell with vacuum, 5 steps): 5 s on one H100 GPU.", "r²SCAN single point with band energies, 3 runs (cell with vacuum): from 65 s (81 atoms, 12 k-points, bands at 22 k-points) to 2.6 min (135 atoms, 8 k-points, bands at 22 k-points) on 16 vCPUs (AMD EPYC), summing to 5.8 min.", "r²SCAN single point with band energies, 2 runs (27 atoms, bands at 1 k-point): 12 s (18 k-points) and 16 s (36 k-points) on 4 vCPUs (AMD EPYC).", "HSE06 single point with band energies (27 atoms, 18 k-points, bands at 1 k-point): 24 s on 16 vCPUs (AMD EPYC).", "HSE06 single point, 2 runs (54 atoms, 6 k-points, cell with vacuum): 65 to 71 s each on 16 vCPUs (AMD EPYC).", "Together these used 27 vCPU-hours and 5 s of an H100.", "These runs were for 7 cuts of its faces together."]}}